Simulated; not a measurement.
{"formula": "Ce3Cm5N8", "space_group": "R-3m", "property": "relaxed structure and formation energy", "method": {"name": "r²SCAN", "program": "dft", "known_error": "On compounds of Pa to Cm in our tests, with or without rVV10, it missed over 50 measured formation enthalpies by 0.07 to 0.08 eV per atom and 147 volumes by 2.2% on average."}, "notes": ["DFT took every step of the relaxation. No distortion of lower symmetry was looked for, except any that an order of spins or orbitals brings, so the crystal may be unstable against one.", "The values with spin–orbit coupling rest on a further run, with no atom moved and the spins started along c. All the others leave it out. With Pa to Cm we haven't tested the coupling's effect on the formation energy against measurement, and it can differ much between functionals and between programs.", "The hull is built from a list of measured and predicted phases of these elements, in the same method. Most of those were relaxed by a learned potential and then loosely by DFT, which in a few left the potential's cell as it was.", "In our tests the cohesive energies of Th to Cm missed by up to 1 eV per atom.", "The density takes Cm's mass number as 247.", "The states at the Fermi level are averaged over about 0.1 eV.", "A label such as Cm1 counts that element's sites, in the structure's order.", "The formation energy is relative to fcc Ce, antiferromagnetic distorted double hcp Cm and N₂ molecules.", "Our list of phases has no other structure of this formula, so none was compared.", "Nearly all the compounds of Cm from which the hull is built are copies of like elements' compounds, so a missing competing phase is likelier than usual.", "r²SCAN leaves the 4f electron of trivalent Ce at the Fermi level, which can make an insulator a metal. A partly filled 4f shell has several states in r²SCAN, and a calculation can end in one that is up to 0.1 eV per atom above the lowest.", "Curium has no stable isotope, so this crystal is radioactive.", "r²SCAN can give a metal moments that are too large, or that the real one lacks, and can choose the wrong order.", "The moment on Ce is the spin alone, without the orbital moment, which opposes the spin and is usually larger."], "caution": "Some of these results are doubtful; see the notes after them.", "values": {"formation_energy_eV_per_atom": -1.621, "energy_above_hull_meV_per_atom": 0, "cohesive_energy_eV_per_atom": 5.94, "band_gap_eV": 0.0, "states_at_fermi_level_per_eV_per_atom": 0.43, "unenhanced_sommerfeld_coefficient_mJ_per_K2_per_mol_of_atoms": 1.01, "density_g_per_cm3": 11.39, "volume_Å3_per_atom": 16.11, "magnetic_order": "antiferromagnetic", "kind_of_order_is_decided_in_this_method": true, "net_moment_μB_per_formula_unit": 0.0, "formation_energy_with_spin_orbit_eV_per_atom": -1.624, "band_gap_with_spin_orbit_eV": 0.0, "states_at_fermi_level_with_spin_orbit_per_eV_per_atom": 0.44, "dimensions_of_bonding": 3, "is_polar": false, "nearest_neighbours_Å": {"Ce–N": 2.51, "Cm–N": 2.53}, "neighbours": {"Ce": "6 N (4 at 2.51 and 2 at 2.52 Å), 4 Ce at 3.57 Å and 8 Cm at 3.57 Å [CeN₆ octahedron]", "Cm1": "6 N at 2.53 Å, 6 Cm at 3.57 Å and 6 Ce at 3.57 Å [CmN₆ octahedron]", "Cm2": "6 N at 2.53 Å, 6 Ce at 3.57 Å and 6 Cm at 3.57 Å [CmN₆ octahedron]", "Cm3": "6 N (2 at 2.53 and 4 at 2.54 Å), 8 Cm at 3.57 Å and 4 Ce at 3.57 Å [CmN₆ octahedron]", "N1": "3 Ce at 2.52 Å and 3 Cm at 2.53 Å", "N2": "2 Ce at 2.51 Å and 4 Cm (2 at 2.53 and 2 at 2.54 Å)"}}, "structure": {"cell": {"a": 7.141, "c": 17.51}, "sites": [["Ce", "9d", 0.5, 0, 0.5], ["Cm", "3a", 0, 0, 0], ["Cm", "3b", 0, 0, 0.5], ["Cm", "9e", 0.5, 0, 0], ["N", "6c", 0, 0, 0.2494], ["N", "18h", 0.1659, 0.8341, 0.0841]], "relaxed_in": "r²SCAN", "before_relaxation": {"source": "a guess, made by putting other elements into another crystal's structure, with its cell estimated from like compounds, by learned potentials and a fit to DFT's volumes", "space_group": "R-3m", "cell": {"a": 7.158, "c": 17.521}, "sites": [["Ce", "9d", 0.5, 0, 0.5], ["Cm", "3a", 0, 0, 0], ["Cm", "3b", 0, 0, 0.5], ["Cm", "9e", 0.5, 0, 0], ["N", "6c", 0, 0, 0.2471], ["N", "18h", 0.164, 0.836, 0.086]]}}, "notes_on_the_results": {"notes": ["Through its 6 N, Ce shares edges with 4 Ce and 8 Cm, and corners with 6 Cm. Through their 6 N, Cm1 and Cm2 each share edges with 6 Ce and 6 Cm, and corners with 6 Cm (Cm–N–Cm 179°). Through its 6 N, Cm3 shares edges with 4 Ce and 8 Cm, and corners with 6 Ce.", "The relaxed crystal is itself among the listed phases, one built by analogy with a form of Ce₃Sm₅N₈.", "In its magnetic order, a distortion shifts atoms by up to 0.01 Å, which is averaged out in the structure that is given.", "The lowest mixture of other formulas isn't listed, since one of its compounds is held out so that predictions can be checked on it. It counts in the hull as any other does."]}, "run_times": {"relaxation_and_ground_state": ["r²SCAN single point, 10 runs (16 atoms, spin-polarised): from 83 s (50 k-points) to 2.5 min (5×5×5 k-mesh, light settings) on 4 vCPUs (Intel Xeon), summing to 22 min.", "r²SCAN single point, 40 runs (spin-polarised): from 18 s (16 atoms, 5×5×5 k-mesh, light settings) to 38 min (32 atoms, 256 k-points) on 16 vCPUs, summing to 1.7 h.", "r²SCAN relaxation, 3 runs (spin-polarised): from 3.8 min (16 atoms, 196 k-points, 7 steps) to 23 min (32 atoms, 72 k-points, 7 steps) on 16 vCPUs, summing to 31 min.", "r²SCAN single point with band energies (32 atoms, 256 k-points, bands at 68 k-points, spin-polarised): 14 min on 16 vCPUs (Intel Xeon).", "r²SCAN single point with density of states (32 atoms, 32 k-points, 256-point k-mesh for the density of states, spin-polarised): 54 s on 16 vCPUs (AMD EPYC).", "r²SCAN+SOC single point with density of states (32 atoms, 32 k-points, 256-point k-mesh for the density of states): 19 min on 16 vCPUs (Intel Xeon).", "Together these used 46 vCPU-hours."]}}